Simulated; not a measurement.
{"formula": "LuTiGe", "space_group": "P4/nmm", "property": "a calculation that gave no result", "of": {"calculation": "magnetocrystalline anisotropy", "settings": {"functional": "r2SCAN", "self-consistent": false}}, "method": {"name": "magnetocrystalline anisotropy, for the crystal as relaxed in r²SCAN", "program": "dft"}, "notes": ["The remaining notes are on the crystal's structure and ground state.", "r²SCAN can give a metal moments that are too large, or that the real one lacks, and can choose the wrong order."], "caution": "The crystal's structure or ground state is in some doubt; see the notes after the results.", "structure": {"origin_choice": 2, "cell": {"a": 3.986, "c": 7.513}, "sites": [["Lu", "2c", 0.25, 0.25, 0.3471], ["Ti", "2a", 0.75, 0.25, 0], ["Ge", "2c", 0.25, 0.25, 0.7483]], "relaxed_in": "r²SCAN", "starting_structure": "a calculated one from the Materials Project"}, "ground_state": {"method": "r²SCAN", "program": "dft", "energy_above_hull_meV_per_atom": 0, "magnetic_order": "ferromagnetic"}, "notes_on_the_results": {"notes": ["The anisotropy is not settled, since the spins' response to spin–orbit coupling could not be solved.", "The remaining notes are on the crystal's structure and ground state.", "Learned potentials relaxed some other structures of this formula and put them higher, and DFT didn't calculate them, so one may still be lower."]}, "run_times": {"this_calculation": ["r²SCAN single point with force-theorem magnetic anisotropy, stopped by an error (6 atoms, 432 k-points, spin-polarised): 32 s on 16 vCPUs (AMD EPYC)."]}}